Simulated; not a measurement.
{"formula": "CaRh2Si2", "space_group": "I4/mmm", "property": "band gap", "method": {"name": "HSE06, without phonons or spin–orbit coupling", "program": "dft", "known_error": "In our tests HSE06 closed several narrow gaps, of up to 0.3 eV, and an optical one of 0.75 eV. A zero can also be false where the real crystal has a lower symmetry."}, "values": {"band_gap_eV": 0.0}, "structure": {"cell": {"a": 4.074, "c": 10.001}, "sites": [["Ca", "2a", 0, 0, 0], ["Rh", "4d", 0, 0.5, 0.25], ["Si", "4e", 0, 0, 0.3727]], "relaxed_in": "r²SCAN", "starting_structure": "a calculated one from the Materials Project"}, "ground_state": {"method": "r²SCAN", "program": "dft", "energy_above_hull_meV_per_atom": 0, "band_gap_eV": 0.0, "magnetic_order": "none"}, "run_times": {"this_property": ["HSE06 single point with band energies (5 atoms, 243 k-points, bands at 6 k-points): 56 s on 16 vCPUs (AMD EPYC)."]}}